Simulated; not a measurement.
{"formula": "Sc2CuSi3", "space_group": "Fmmm", "property": "plasma frequency and Fermi velocity", "method": {"name": "r²SCAN", "program": "The DFT code and BoltzTraP2 26.3.1", "known_error": "In our tests on 28 metals, its plasma frequencies missed the measured ones by 13% in the median and were mostly too high, most of all in the magnets Fe and FeSn, at 1.7 and 2.6 times the measured."}, "notes": ["BoltzTraP2 interpolated the bands from 484 irreducible k-points. The sums over the Fermi surface are at 300 K, without spin–orbit coupling. The plasma frequency is Drude's, unscreened. All electrons are taken to have one mean free path λ, which isn't calculated. Correlations that make electrons heavier are left out."], "values": {"plasma_frequency_eV": 3.1, "rms_fermi_velocity_1e5_m_per_s": 4.56, "resistivity_times_mean_free_path_1e-16_ohm_m2": 24.8, "lowest_plasma_frequency_eV": 2.87, "highest_plasma_frequency_eV": 3.36, "resistivity_times_mean_free_path_along_best_axis_1e-16_ohm_m2": 21.2, "resistivity_times_mean_free_path_along_worst_axis_1e-16_ohm_m2": 27.4}, "structure": {"cell": {"a": 7.473, "b": 7.806, "c": 13.52}, "sites": [["Sc", "8f", 0.25, 0.25, 0.25], ["Sc", "8g", 0.243, 0, 0], ["Cu", "8i", 0, 0, 0.3331], ["Si", "8i", 0, 0, 0.169], ["Si", "16m", 0, 0.244, 0.4153]], "relaxed_in": "r²SCAN", "starting_structure": "a calculated one from the Alexandria database"}, "ground_state": {"method": "r²SCAN", "program": "dft", "energy_above_hull_meV_per_atom": 17, "magnetic_order": "none"}, "notes_on_the_results": {"notes": ["The plasma frequency is 3.36 eV along b, 3.07 along c and 2.87 along a, with a root mean square of 3.10. On their own k-mesh, these sums have 0.29 states per eV and atom at the Fermi level.", "The resistivity times λ is 21.2 × 10⁻¹⁶ Ω m² along b, 26.8 along c and 27.4 along a, with a harmonic mean of 24.8."]}, "run_times": {"this_property": ["r²SCAN single point with band energies, 5 runs (12 atoms, 243 k-points): from 10 s (bands at 79 k-points) to 25 s (bands at 484 k-points) on 16 vCPUs (AMD EPYC), summing to 90 s.", "BoltzTraP2, band interpolation and Boltzmann transport, 3 runs (12 atoms, 5 bands): from 3 s (79 irreducible k-points) to 6 s (484 irreducible k-points) on 4 vCPUs (AMD EPYC), summing to 14 s.", "Together these used 25 vCPU-minutes."]}}